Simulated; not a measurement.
{"formula": "Cs2ZrSe3", "space_group": "Cmcm", "property": "Seebeck coefficient against doping and temperature", "of": {"carriers": "holes"}, "method": {"name": "Boltzmann equation at a constant relaxation time, on HSE06's bands with spin–orbit coupling, as our own script fitted them to its levels and r²SCAN's", "program": "The DFT code and BoltzTraP2 26.3.1", "known_error": "In our only tests with gaps over 1 eV in r²SCAN, on three oxides and TiCoSb, whose gaps reach 2.2 eV, it fell short of all 14 measured coefficients, typically by a third."}, "notes": ["BoltzTraP2 interpolated the bands from 174 k-points that symmetry leaves distinct, and misses further points near the edges by about 1 meV.", "Each mass is that of one parabolic band with as many holes and the same conductivity or Seebeck coefficient.", "While one sign of carrier conducts, the coefficient depends on how the relaxation time changes with energy, and not on its length. The second set of values has scattering in proportion to the density of states, which in doped crystals missed measurements by more, nearly always falling short, and sometimes had the wrong sign.", "The highest power factor is sought among the dopings of 10¹⁷ to 10²¹ per cm³ that give the coefficient the carriers' own sign, and leave the Fermi level within 0.5 eV of the gap.", "Doping only moves the Fermi level in the static crystal's bands, which is crude at 10²¹ per cm³. Phonon drag and polarons are left out, and whether the crystal can be so doped or so heated isn't calculated.", "The remaining notes are on the crystal's structure and ground state.", "The gap in r²SCAN+rVV10 is typically 20 to 30% too narrow, by our tests."], "caution": "Some of these results are doubtful; see the notes after them.", "structure": {"cell": {"a": 13.004, "b": 9.535, "c": 7.125}, "sites": [["Cs", "8g", 0.1539, 0.1642, 0.25], ["Zr", "4c", 0, 0.5821, 0.25], ["Se", "4c", 0, 0.8426, 0.25], ["Se", "8e", 0.3612, 0, 0]], "relaxed_in": "r²SCAN+rVV10", "starting_structure": "a calculated one from the Materials Project"}, "values": {"net_doping_per_cm3": [1e+18, 1e+19, 1e+20, 1e+21], "seebeck_coefficient_microvolt_per_K": {"300 K": [563, 366, 183, 42], "600 K": [647, 449, 254, 81], "900 K": [689, 491, 294, 107]}, "seebeck_coefficient_with_scattering_by_density_of_states_microvolt_per_K": {"300 K": [492, 298, 136, -6], "600 K": [602, 404, 215, 46], "900 K": [650, 452, 257, 75]}, "seebeck_coefficient_by_axis_microvolt_per_K": {"a": {"300 K": [492, 294, 105, 21], "600 K": [569, 371, 177, 59], "900 K": [636, 439, 246, 131]}, "b": {"300 K": [515, 318, 127, -17], "600 K": [577, 378, 181, 9], "900 K": [627, 429, 232, 91]}, "c": {"300 K": [568, 372, 188, 43], "600 K": [651, 453, 257, 82], "900 K": [692, 493, 296, 107]}}, "conductivity_over_relaxation_time_1e18_per_ohm_m_s": {"300 K": [0.048, 0.47, 4.6, 34], "600 K": [0.041, 0.41, 4.0, 31], "900 K": [0.035, 0.35, 3.5, 28]}, "conductivity_over_relaxation_time_by_axis_1e18_per_ohm_m_s": {"a": {"300 K": [0.002, 0.02, 0.14, 0.25], "600 K": [0.00095, 0.0093, 0.078, 0.27], "900 K": [0.00059, 0.0058, 0.052, 0.28]}, "b": {"300 K": [0.011, 0.11, 0.89, 1.6], "600 K": [0.006, 0.059, 0.51, 1.6], "900 K": [0.0037, 0.037, 0.33, 1.5]}, "c": {"300 K": [0.13, 1.3, 13, 100], "600 K": [0.12, 1.2, 12, 92], "900 K": [0.1, 1.0, 10, 81]}}, "fermi_level_below_the_valence_band_top_eV": {"300 K": [-0.1, -0.04, 0.03, 0.19], "600 K": [-0.26, -0.14, -0.02, 0.18], "900 K": [-0.45, -0.27, -0.08, 0.15]}, "conductivity_mass_in_electron_masses": {"300 K": [0.59, 0.59, 0.61, 0.83], "600 K": [0.68, 0.68, 0.7, 0.91], "900 K": [0.8, 0.8, 0.82, 1.0]}, "seebeck_mass_in_electron_masses": {"300 K": [1.7, 1.7, 1.8, 1.4], "600 K": [1.6, 1.6, 1.6, 1.4], "900 K": [1.5, 1.5, 1.5, 1.3]}, "highest_power_factor_over_relaxation_time_1e10_W_per_m_K2_s": {"300 K": 16, "600 K": 31, "900 K": 41}, "doping_at_that_power_factor_per_cm3": {"300 K": 2e+20, "600 K": 3e+20, "900 K": 4e+20}, "seebeck_coefficient_at_that_power_factor_microvolt_per_K": {"300 K": 145, "600 K": 170, "900 K": 179}, "gap_of_these_bands_eV": 2.12}, "ground_state": {"method": "r²SCAN+rVV10", "program": "dft", "energy_above_hull_meV_per_atom": 0, "magnetic_order": "none"}, "notes_on_the_results": {"notes": ["The bands are r²SCAN's, corrected by a fit to HSE06's own levels at 35 k-points. Near the edges the fit misses a point that is left out of it by about 1 meV, on average.", "The bands have a gap of 2.12 eV, against a gap of 1.67 eV in r²SCAN with spin–orbit coupling.", "Within 0.3 eV of their top, the valence bands have maxima at the zone-boundary point k = (1, 0, 0) (one valley) and at the zone-boundary point k = (1, 0, 0) (one valley, 0.21 eV lower). Here k is in the reciprocal axes of the conventional cell. Valleys with a barrier of under 15 meV between them count as one.", "The values without an axis are for grains of all orientations side by side. It can conduct under 5% as well along a and along b as it does at best, so the coefficient there is of little use."]}, "run_times": {"this_property": ["r²SCAN single point, 2 runs (12 atoms): 5 s (24 k-points) and 11 s (90 k-points) on 4 vCPUs (AMD EPYC).", "r²SCAN single point with band energies, 2 runs (12 atoms, 24 k-points): 7 s (bands at 4 k-points) and 42 s (bands at 58 k-points) on 4 vCPUs.", "r²SCAN+SOC single point with band energies, 5 runs (12 atoms, 24 k-points): from 11 s (bands at 5 k-points) to 93 s (bands at 59 k-points) on 16 vCPUs, summing to 3.9 min.", "Gaussian-process model of a hybrid's correction to the bands, 3 runs: 1 to 2 s each on 4 vCPUs (AMD EPYC), summing to 5 s.", "HSE06+SOC single point with band energies, 2 runs (12 atoms, 8 k-points, light settings): 2.9 min (bands at 12 k-points) and 3.6 min (bands at 18 k-points) on 32 vCPUs (Intel Xeon).", "BoltzTraP2, band interpolation and Boltzmann transport (12 atoms, 9 bands, 174 irreducible k-points): 3 s on 4 vCPUs (AMD EPYC).", "BoltzTraP2, band interpolation and search for valleys (12 atoms, 9 bands, 174 irreducible k-points): 2 s on 4 vCPUs (AMD EPYC).", "Together these used 4.6 vCPU-hours."]}}